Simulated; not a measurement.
{"material": "amorphous Zn₅₁Sn₂₈Ga₂₁ oxide", "family": "amorphous oxide semiconductors", "design": {"base": "Zn", "second": "Ga", "second_percent": 21, "third": "Sn", "third_percent": 28, "fourth": null, "fourth_percent": 0}, "nominal_atomic_percent": {"Ga": 8.81, "O": 58.07, "Sn": 11.74, "Zn": 21.38}, "method": "One cell of this glass, which learned potentials quenched from the melt and DFT then relaxed. One cell's values scatter about the glass's. Springs kept the hot anions from pairing. So fast a quench leaves more disorder than a real glass has, and the composition may really crystallise or unmix. VASP then calculated the cells in r²SCAN+rVV10 at one k-point, without spin. A cell counts as relaxed if no force is over 0.15 eV/Å. A learned potential proposes how the ions follow a strain or a field, and directions in which it slides are pinned. That can leave one cell's modulus a fifth too high. The moduli are Voigt's averages, an upper bound. Neighbours are counted within 1.32 times the cation's usual distance to its three nearest anions, and their means are over the cations. The mean bond length averages each kind of bond's median. The formation energy is from the elements' crystals and molecules, whose runs had their own cutoff and k-meshes, with no correction. The electrons' responses are plain r²SCAN's. ε∞ is from our DFT code, by perturbation theory on a 3×3×3 mesh, with the cells as VASP had relaxed them. The ions' part of κ is VASP's, with Born charges from a finite field at one k-point. The spectrum is VASP's, of independent electrons on a 3×3×3 mesh, with the empty bands raised by HSE06's shift. Tauc's line is fitted where α is 30,000 to 200,000 per cm, and no gap is given where it ends well below the cells' lowest transitions. The index is at 633 nm, from our DFT code's ε∞, with that spectrum's dispersion.", "check_against_measurements": {"summary": "Against measurements on dense films and bulk glasses of oxides and oxynitrides, this method's mean error, and its root-mean-square error in a change, were: density 1% low and 5% (45 cases); Young's modulus 18% low and 21% (29 cases); index 1% high and 3% (34 cases); dielectric constant κ 3% low and 37% (76 cases); Tauc gap 13% low and 23% (31 cases, and 1 with no value). Over amorphous materials of all sorts, they were 1% high and 2% for 50 bond lengths, and 1% high and 13% for 53 coordination numbers. No formation energy or thermal conductivity was compared. Those cases had ε∞ from VASP's finite field at one k-point, so the index and κ with our DFT code's ε∞ haven't been compared with measurements.", "properties": {"density": {"bar": "met", "least_change_taken_as_resolved": "12%"}, "Young's modulus": {"bar": "missed, with an error in a change of 21% (23% among films), against a bar of 11% and 64% for predicting no change", "least_change_taken_as_resolved": "26%"}, "refractive index": {"bar": "missed, with an error in a change of 4.1% among films, against a bar of 3.5% and 19% for predicting no change", "least_change_taken_as_resolved": "7%"}, "dielectric constant κ": {"bar": "missed, with an error in a change of 37% (45% among films), against a bar of 15% and 90% for predicting no change", "least_change_taken_as_resolved": "57%"}, "mean bond length": {"bar": "missed, with an error in a change of 2.7% among films, against a bar of 2% and 22% for predicting no change", "least_change_taken_as_resolved": "4%"}, "mean coordination number": {"bar": "missed, with an error in a change of 13% (15% among films), against a bar of 10% and 69% for predicting no change", "least_change_taken_as_resolved": "17%"}}}, "atoms_in_the_cell": {"Ga": 8, "O": 57, "Sn": 12, "Zn": 21}, "density_g_per_cm3": 6.024, "youngs_modulus_gpa": 120.341, "mean_coordination": 4.927, "mean_bond_length_angstrom": 2.013, "formation_energy_ev_per_atom": -1.733, "static_dielectric_constant": 13.798, "refractive_index": 2.075, "bulk_modulus_gpa": 111.231, "shear_modulus_gpa": 45.594, "electronic_dielectric_constant": 4.116, "hse06_gap_between_levels_at_gamma_ev": 2.441, "failures": [], "structure_from_the_learned_potential": {"cubic_cell_side_angstrom": 10.572, "positions_angstrom": {"Ga": [[7.399, 1.946, 4.184], [7.973, 6.549, 9.982], [1.731, 5.527, 9.286], [4.21, 3.014, 10.106], [5.989, 8.444, 8.586], [3.953, 5.423, 1.096], [2.46, 2.559, 4.652], [6.833, 4.838, 1.755]], "O": [[3.326, 7.951, 3.061], [4.359, 3.973, 6.708], [6.889, 4.66, 3.609], [0.458, 6.703, 3.703], [4.3, 6.024, 4.685], [0.025, 1.405, 7.321], [8.258, 6.053, 1.187], [1.193, 7.277, 8.807], [3.421, 0.559, 3.335], [0.837, 1.702, 4.358], [5.047, 3.818, 1.302], [5.946, 9.075, 4.922], [0.975, 4.277, 8.081], [3.171, 5.943, 8.036], [7.644, 2.144, 8.097], [8.444, 7.36, 4.486], [9.243, 4.042, 5.778], [5.173, 0.646, 8.04], [10.418, 4.287, 2.423], [6.417, 5.677, 6.253], [2.854, 9.352, 8.756], [8.657, 8.212, 9.862], [0.116, 2.782, 10.552], [8.189, 0.487, 0.149], [3.003, 9.521, 5.831], [5.487, 6.369, 1.452], [2.976, 9.818, 0.792], [0.229, 9.776, 9.693], [6.277, 1.384, 2.852], [2.969, 4.418, 10.348], [3.193, 7.115, 0.227], [4.084, 3.109, 3.95], [6.296, 6.676, 9.146], [4.763, 7.756, 7.314], [0.142, 9.651, 4.538], [2.62, 5.143, 2.316], [0.016, 0.449, 1.719], [0.322, 8.098, 1.25], [8.612, 5.055, 9.027], [5.347, 9.22, 10.131], [7.358, 9.409, 7.827], [2.928, 1.859, 9.284], [7.808, 3.469, 0.774], [1.811, 4.319, 4.889], [8.418, 9.61, 2.4], [8.288, 0.737, 5.353], [5.522, 3.844, 9.02], [5.769, 9.231, 2.328], [2.637, 1.608, 6.246], [1.794, 6.906, 5.823], [9.574, 6.931, 6.918], [6.414, 2.717, 5.529], [2.563, 2.291, 1.627], [0.65, 9.065, 6.938], [5.002, 1.419, 0.352], [8.925, 2.154, 3.215], [0.616, 5.473, 0.229]], "Sn": [[1.389, 3.835, 1.257], [2.413, 6.264, 3.962], [9.55, 9.536, 0.7], [4.464, 8.221, 1.325], [1.676, 8.512, 10.376], [5.141, 5.547, 7.882], [10.372, 7.783, 5.275], [4.477, 2.006, 2.317], [3.97, 0.154, 9.708], [1.028, 0.278, 5.964], [2.564, 8.029, 7.27], [5.355, 4.33, 4.922]], "Zn": [[7.264, 8.442, 3.414], [6.832, 0.071, 1.504], [9.636, 0.29, 3.503], [7.206, 9.95, 6.032], [4.108, 9.476, 4.058], [8.142, 5.548, 5.096], [3.988, 0.333, 6.649], [1.849, 0.446, 2.16], [9.496, 4.43, 0.141], [10.216, 6.372, 1.968], [5.746, 2.437, 7.37], [7.43, 3.444, 9.475], [9.243, 2.0, 1.243], [2.368, 4.557, 6.707], [9.835, 5.074, 7.417], [0.993, 2.259, 8.803], [7.663, 0.401, 8.893], [8.964, 2.216, 6.635], [5.486, 7.341, 5.484], [9.969, 8.361, 8.34], [10.258, 3.436, 4.154]]}}, "structure_relaxed_by_dft": {"cubic_cell_side_angstrom": 10.556, "positions_angstrom": {"Ga": [[7.398, 1.95, 4.182], [7.959, 6.545, 9.972], [1.717, 5.514, 9.256], [4.215, 3.01, 10.088], [5.986, 8.428, 8.573], [3.943, 5.428, 1.075], [2.484, 2.518, 4.625], [6.819, 4.835, 1.752]], "O": [[3.303, 7.938, 3.05], [4.342, 3.96, 6.696], [6.886, 4.657, 3.609], [0.437, 6.683, 3.698], [4.294, 6.023, 4.675], [0.036, 1.39, 7.304], [8.252, 6.054, 1.2], [1.179, 7.27, 8.791], [3.408, 0.591, 3.36], [0.841, 1.674, 4.347], [5.044, 3.82, 1.292], [5.914, 9.082, 4.924], [0.966, 4.248, 8.062], [3.155, 5.933, 8.008], [7.641, 2.136, 8.077], [8.406, 7.369, 4.492], [9.228, 4.03, 5.766], [5.188, 0.629, 8.041], [10.4, 4.274, 2.41], [6.406, 5.666, 6.249], [2.848, 9.339, 8.741], [8.638, 8.216, 9.862], [0.121, 2.775, 10.532], [8.176, 0.502, 0.142], [2.984, 9.5, 5.826], [5.486, 6.374, 1.44], [2.97, 9.809, 0.797], [0.236, 9.781, 9.68], [6.271, 1.385, 2.854], [2.962, 4.411, 10.316], [3.189, 7.11, 0.214], [4.092, 3.133, 3.924], [6.275, 6.654, 9.144], [4.751, 7.747, 7.305], [0.147, 9.622, 4.522], [2.618, 5.14, 2.306], [0.016, 0.456, 1.72], [0.319, 8.093, 1.248], [8.604, 5.048, 9.022], [5.341, 9.202, 10.125], [7.373, 9.371, 7.812], [2.929, 1.849, 9.27], [7.788, 3.467, 0.773], [1.798, 4.288, 4.86], [8.4, 9.605, 2.397], [8.298, 0.727, 5.342], [5.521, 3.836, 9.0], [5.74, 9.24, 2.332], [2.661, 1.591, 6.24], [1.777, 6.899, 5.808], [9.552, 6.907, 6.908], [6.395, 2.705, 5.525], [2.561, 2.292, 1.631], [0.631, 9.05, 6.933], [5.003, 1.404, 0.36], [8.922, 2.171, 3.216], [0.613, 5.472, 0.224]], "Sn": [[1.391, 3.835, 1.248], [2.398, 6.248, 3.958], [9.535, 9.541, 0.7], [4.452, 8.213, 1.326], [1.668, 8.503, 10.358], [5.123, 5.535, 7.872], [10.345, 7.771, 5.269], [4.481, 2.013, 2.31], [3.964, 0.149, 9.695], [1.043, 0.264, 5.95], [2.556, 8.001, 7.263], [5.352, 4.33, 4.919]], "Zn": [[7.241, 8.452, 3.409], [6.819, 0.087, 1.493], [9.623, 0.299, 3.512], [7.21, 9.925, 6.018], [4.091, 9.468, 4.048], [8.134, 5.541, 5.082], [4.011, 0.306, 6.637], [1.847, 0.452, 2.153], [9.481, 4.426, 0.164], [10.182, 6.369, 1.965], [5.737, 2.428, 7.36], [7.424, 3.431, 9.454], [9.231, 2.01, 1.252], [2.354, 4.496, 6.691], [9.813, 5.052, 7.409], [0.983, 2.226, 8.796], [7.636, 0.393, 8.876], [8.963, 2.208, 6.626], [5.486, 7.338, 5.479], [9.927, 8.357, 8.326], [10.285, 3.445, 4.16]]}}, "run_times": ["r²SCAN response to a field in our DFT code, 4 runs (98 to 100 atoms): 25 to 32 s each on one H100."]}